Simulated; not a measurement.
{"formula": "YAl", "space_group": "Cmcm", "property": "phonon spectrum", "method": {"name": "harmonic phonons by finite displacements in r²SCAN", "program": "The DFT code for the forces and phonopy 4.13 for the interpolation, with our own scripts for the force constants and sums", "known_error": "In our tests on crystals that r²SCAN makes magnetic metals, the highest optical frequency at Γ, without any longitudinal shift, was typically 4% from the measured one and at worst 19% (12 crystals), but it gave a stable ferromagnet (hcp Co) a large imaginary mode in two programs."}, "notes": ["The force constants are from frozen waves at 12 distinct wavevectors, on a superlattice that is at least 12 Å across.", "The electrons are smeared by 0.15 eV, which weakens any anomaly that comes from the Fermi surface.", "The sums over the modes are given whether or not the crystal survives to each temperature, and leave out anharmonicity, thermal expansion, the electrons' part and the spins' part.", "The k-points can move a metal's low modes far: in our tests a denser mesh raised one by half in one metal, and made a large imaginary one real in another.", "The spectrum is that of this magnetic state, and weak moments that the real metal lacks could hide an instability.", "An instability that the Fermi surface causes between the calculated wavevectors could be missed, as could a weak one to a uniform strain.", "The Debye temperature is that of a Debye spectrum with the same mean frequency, and can lie far from the usual one, which rests on the sound waves.", "The dispersion's lines are in the reciprocal axes of the conventional cell, and run from Γ up to the wave that doubles the primitive cell. A point with * is interpolated, which is least sure for the lowest branches, and can make a real mode imaginary.", "Wavevectors q are in the reciprocal axes of the conventional cell. After ≡ comes the shortest equivalent one."], "caution": "The crystal's structure or ground state is in some doubt; see the notes after the results.", "values": {"has_imaginary_modes": false, "highest_frequency_cm-1": 340, "optical_frequencies_at_gamma_cm-1": [123, 124, 132, 206, 215, 218, 232, 296, 339], "frequencies_at_zone_boundary_cm-1": {"q = (1, 0, 0) ≡ (0, 1, 0)": [61, 68, 105, 111, 117, 127, 194, 215, 221, 230, 289, 340], "q = (1/2, 1/2, 1/2)": [79, 79, 104, 104, 119, 119, 198, 198, 229, 229, 320, 320], "q = (1/2, 1/2, 0)": [87, 105, 118, 121, 125, 140, 193, 207, 223, 226, 294, 335], "q = (0, 0, 1/2)": [105, 105, 108, 108, 128, 128, 202, 202, 205, 205, 315, 315], "q = (1, 0, 1/2) ≡ (0, 1, 1/2)": [108, 108, 128, 128, 132, 132, 194, 194, 205, 205, 322, 322]}, "dispersion_cm-1": {"(ζ, 0, 0)": {"ζ = 0": [0, 0, 0, 123, 124, 132, 206, 215, 218, 232, 296, 339], "ζ = 1/4*": [60, 80, 82, 118, 125, 130, 206, 208, 222, 228, 296, 337], "ζ = 1/2": [94, 107, 113, 122, 125, 138, 193, 208, 223, 225, 294, 336], "ζ = 3/4*": [84, 99, 100, 111, 123, 136, 198, 206, 223, 226, 291, 339], "ζ = 1": [61, 68, 105, 111, 117, 127, 194, 215, 221, 230, 289, 340]}, "(0, ζ, 0)": {"ζ = 0": [0, 0, 0, 123, 124, 132, 206, 215, 218, 232, 296, 339], "ζ = 1/4*": [23, 23, 43, 122, 123, 131, 204, 215, 219, 232, 295, 339], "ζ = 1/2": [43, 44, 82, 117, 119, 129, 201, 215, 219, 231, 293, 339], "ζ = 3/4*": [56, 61, 108, 109, 114, 127, 196, 215, 220, 230, 291, 340], "ζ = 1": [61, 68, 105, 111, 117, 127, 194, 215, 221, 230, 289, 340]}, "(0, 0, ζ)": {"ζ = 0": [0, 0, 0, 123, 124, 132, 206, 215, 218, 232, 296, 339], "ζ = 1/8*": [33, 36, 48, 121, 124, 131, 205, 213, 217, 227, 297, 335], "ζ = 1/4*": [63, 73, 85, 114, 126, 128, 205, 207, 214, 217, 302, 328], "ζ = 3/8*": [87, 105, 106, 108, 118, 133, 202, 204, 207, 210, 308, 321], "ζ = 1/2": [105, 105, 108, 108, 128, 128, 202, 202, 205, 205, 315, 315]}}, "density_of_states": {"bin_width_cm-1": 20, "percent_of_modes": [0, 0, 1, 4, 9, 19, 15, 0, 0, 7, 16, 11, 0, 0, 4, 4, 8, 0]}, "mean_frequency_cm-1": 176, "mean_frequency_by_element_cm-1": {"Y": 117, "Al": 236}, "debye_temperature_of_the_mean_frequency_K": 338, "widest_gap_cm-1": 57, "branch_groups": [{"branches": 6, "range_cm-1": [0, 140], "kinetic_energy_percent": {"Y": 92}}, {"branches": 4, "range_cm-1": [187, 232], "kinetic_energy_percent": {"Al": 88, "Y": 12}}, {"branches": 2, "range_cm-1": [289, 340], "kinetic_energy_percent": {"Al": 98}}], "zero_point_energy_meV_per_atom": 32.8, "vibrational_free_energy_meV_per_atom": {"50 K": 32, "100 K": 29, "200 K": 11, "298 K": -18, "600 K": -149, "1000 K": -382}, "vibrational_entropy_J_per_K_mol_atoms": {"50 K": 3.0, "100 K": 10.7, "200 K": 23.6, "298 K": 32.6, "600 K": 49.4, "1000 K": 62.0}, "isochoric_heat_capacity_J_per_K_mol_atoms": {"50 K": 6.9, "100 K": 15.3, "200 K": 21.5, "298 K": 23.3, "600 K": 24.5, "1000 K": 24.8}, "isochoric_specific_heat_at_298_K_J_per_g_K": 0.401, "mean_on_site_force_constant_N_per_m": {"Y": 79, "Al": 95}, "rms_displacement_along_one_axis_at_298_K_Å": {"Y": 0.092, "Al": 0.093}, "rms_displacement_along_one_axis_at_0_K_Å": {"Y": 0.042, "Al": 0.055}, "rms_displacement_by_axis_at_298_K_Å": {"Y": {"a": 0.092, "b": 0.086, "c": 0.097}, "Al": {"a": 0.102, "b": 0.092, "c": 0.086}}}, "structure": {"cell": {"a": 4.372, "b": 11.16, "c": 4.193}, "sites": [["Y", "4c", 0, 0.1407, 0.25], ["Al", "4c", 0, 0.4286, 0.25]], "relaxed_in": "r²SCAN", "starting_structure": "a calculated one from the Materials Project"}, "ground_state": {"method": "r²SCAN", "program": "dft", "energy_above_hull_meV_per_atom": 9, "magnetic_order": "ferromagnetic"}, "notes_on_the_results": {"notes": ["The zone's boundary is listed only where a wave doubles the cell. The softest mode there has 78% of its kinetic energy on Y and 22% on Al, and moves the atoms mostly along c.", "The forces are those of its calculated ferromagnetic order at 0 K.", "The remaining notes are on the crystal's structure and ground state.", "The crystal lies 9 meV per atom above another structure of this formula, one built by analogy with a form of TbAl, in space group Pbcm.", "DFT often gives a metal weak moments that the real one lacks, so this one's may not be real."]}, "run_times": {"this_property": ["r²SCAN single point, 43 runs (spin-polarised): from 14 s (4 atoms, 1,536 k-points) to 3.5 min (16 atoms, 384 k-points) on 16 vCPUs (AMD EPYC), summing to 80 min.", "phonopy, phonon spectrum and thermal properties from given force constants (4 atoms): 1 s on 4 vCPUs (Intel Xeon).", "phonopy, phonon density of states from given force constants (4 atoms): 1 s on 4 vCPUs (Intel Xeon).", "phonopy, phonon dispersion from given force constants (4 atoms): 1 s on 4 vCPUs (Intel Xeon).", "Together these used 21 vCPU-hours."]}}